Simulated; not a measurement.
{"formula": "Zn3MoN4", "space_group": "Pmn2_1", "property": "barrier to an ion's migration", "of": {"ion": "Zn", "charge": 2, "mechanism": "interstitial", "path": "the easiest"}, "method": {"name": "r²SCAN in a supercell, on paths from nudged elastic bands in the learned potential PET-MAD", "program": "The DFT code, with UPET 0.3.1 and ASE 3.30 for the paths", "known_error": "For insulators' own interstitials we have compared only four barriers with measurements, and plain r²SCAN was 0.2 to 0.4 eV too low for F in three fluorites, and 0.06 for Ag in AgBr."}, "notes": ["The barrier is the least energy, above the lowest form of one isolated interstitial, at which the hops that were found join into an endless path. The energy to make the interstitial, its binding to other defects, and zero-point motion are left out.", "The supercell has 64 atoms and repeats every 10.1 Å, with the crystal's lattice held. The interstitial is made by adding Zn²⁺, against a uniform background charge, so no polaron goes with it.", "The potential's own figures, the hops' lengths and the size corrections come from structures that the learned potential PET-MAD relaxed and DFT didn't. The potential was trained on r²SCAN, and has no notion of charge.", "Each energy has its own size correction, for the strain between the defect and its periodic copies, which the potential finds in a cell of 256 atoms.", "The search follows a limited number of forms and hops, and can miss a lower path.", "Fixed settings of the search for hops, unless a run says otherwise: BFGS relaxes the defect's forms to 0.015 eV/Å or for 150 steps, whichever comes first. Each hop is first relaxed halfway along, in up to 5 of the roomiest ways past the atoms in between. Only hops that may bear on a barrier, and a few more, get a band, by one of those ways. Another way gets one only if its middle lies below that band's top, so a lower way can be missed. A band starts with 5 to 9 images between its ends, and has springs of 1 eV/Å² and the improved tangent. FIRE moves it to 0.3 eV/Å or for 25 steps, and then, with its top image climbing and looser limits for the others, to 0.04 eV/Å or for 80 steps. A band that passes a resting place is split there. A top image that hasn't settled is then moved on its own, by BFGS. A hop is given up if its ends relax to other places, if over 0.12 eV/Å is left on its top image, or if an atom jumps over 2.2 Å between images. In a larger cell BFGS relaxes each form and saddle to 0.01 eV/Å or for 110 steps, with a saddle kept from moving along its unstable mode, or along its band if none is found. It counts as lost there if its fastest atom's distance to one of its 4 nearest neighbours changes by over 0.3 Å. Any band still running 120 minutes into the search is stopped, and so is any relaxation at 180 minutes.", "Fixed settings of the denser bands in PET-MAD: up to 12 hops that still have no saddle, and may decide the easiest path or the barrier that was asked for, get such bands from two starts, and keep the lower. Those have 7 to 35 images between their ends, whatever number the run has set, and springs of 5 eV/Å². FIRE moves them whole for up to 250 steps, and only then do their top images climb, by BFGS. They are given up 220 minutes into the search, and in this potential the search's other two limits on time are 180 minutes longer than usual.", "Fixed settings of DFT's correction of a hop: it takes up to 10 quasi-Newton steps, which start from the potential's force constants and move no atom over 0.2 Å. They end once the next is predicted to change the energy by under 0.02 eV, or 0.06 after the last that is allowed, and that change is added. A saddle whose first forces reach 0.15 eV/Å (rms) is also tested by a step off it, if any step is left.", "The remaining notes are on the crystal's structure and ground state.", "The gap in r²SCAN is typically 20 to 30% too narrow, by our tests."], "caution": "Some of these results are doubtful; see the notes after them.", "values": {"barrier_eV": 0.25, "path_crosses_the_crystal": "in the ac plane", "hops_calculated_in_DFT": [{"between": "form B and form B", "atoms_move_by_Å": [2.39, 2.25], "saddle_above_the_lowest_form_eV": 0.25}], "energy_above_the_lowest_form_eV": {"form B": 0.0, "form A": 0.03}, "neighbours_of_the_ion_that_moves_farthest": {"at_the_limiting_saddle": "3 N at 1.87 to 2.05 Å and 3 Zn at 2.39 to 2.48 Å", "nearest_other_atom_there": "N at 2.84 Å", "nearest_N_there_had_they_not_moved": "1.78 to 2.15 Å", "nearest_N_when_it_is_on_its_lattice_site": "4 at 2.03 Å"}, "size_correction_in_the_barrier_eV": -0.02, "by_the_learned_potential_alone": {"barrier_eV": 0.3, "energies_along_the_limiting_hop_without_size_correction_eV": [0.05, 0.18, 0.2, 0.26, 0.33, 0.25, 0.06], "limiting_hop_bows_by_Å": 0.6}}, "structure": {"cell": {"a": 6.499, "b": 5.622, "c": 5.297}, "sites": [["Zn", "2a", 0, 0.1669, 0], ["Zn", "4b", 0.2486, 0.3323, 0.4989], ["Mo", "2a", 0, 0.8299, 0.5001], ["N", "2a", 0, 0.1429, 0.6163], ["N", "2a", 0, 0.8289, 0.1505], ["N", "4b", 0.2368, 0.6735, 0.6158]], "relaxed_in": "r²SCAN", "starting_structure": "a calculated one from the Materials Project"}, "ground_state": {"method": "r²SCAN", "program": "dft", "energy_above_hull_meV_per_atom": 0, "magnetic_order": "none"}, "notes_on_the_results": {"notes": ["As the potential relaxes it, without DFT, the interstitial can rest in several forms. Form A is at (0.00, 0.47, 0.19), with 3 N at 1.91 to 1.98 Å, 1 Mo at 2.69 Å and 5 Zn at 2.39 to 2.56 Å. Form B, which is 0.04 eV higher, is at (0.00, 0.46, 0.80), with 3 N at 1.99 to 2.14 Å, 2 more N at 2.45 Å, 1 Mo at 2.68 Å and 5 Zn at 2.35 to 2.58 Å. Form C, which is 0.58 eV higher, is at (0.25, 0.01, 0.26), with 3 N at 1.99 Å, 2 Mo at 2.48 Å and 4 Zn at 2.44 to 2.53 Å.", "The potential's figures are counted from its own lowest form, which it puts 0.04 eV below the one that is lowest in r²SCAN.", "On the potential's interstitial and saddle, r²SCAN found forces of 0.12 eV/Å (rms). Relaxing them in r²SCAN moved atoms by up to 0.09 Å. That took 1 step for the interstitial and 1 step for the saddle.", "Of 40 candidate hops, the potential has a finished band for 29. The search dropped 4 of the 40 beforehand, for lying over about 5 eV halfway or for sliding to another resting place. With no correction for the cell's size, it has the limiting hop's top at 0.33 eV. The lowest hops that this calculation left to the potential are one from form B to form A, of 2.07 Å along c, with its top at 0.40 eV; one from form B to form C, in which 2 atoms move together, by 2.39 and 2.24 Å, at 0.60 eV; one from form A to form C, in which 2 atoms move together, by 2.28 and 1.99 Å, at 0.62 eV. Those with no finished band include one from form B to form A, in which 2 atoms move, by 4.04 and 1.97 Å, whose roughly relaxed middle lies at 0.41 eV.", "No barrier is given for all three directions, since what the learned potential takes for a saddle is, in DFT, lower than the place that it leads from, so the true saddle wasn't found.", "In the supercell the potential has 0.33 eV for the saddle that limits its own easiest path, and on the same structures, with no atom moved, a second potential, PET-OMat, has 0.28 eV."]}, "run_times": {"this_property": ["The learned potential PET-MAD, relaxations and nudged elastic bands for an interstitial's hops, then single points of the smaller cell in PET-OMat (65 atoms, at least 29 paths, minima and saddles relaxed again with 257 atoms): 1.9 h on 16 vCPUs (AMD EPYC).", "The learned potential PET-MAD, finite-difference Hessian to precondition DFT's steps, 3 runs (65 atoms): 66 to 69 s each on 4 vCPUs (AMD EPYC), summing to 3.4 min.", "r²SCAN single point, 6 runs (65 atoms, 1 k-point, charged cell): 14 to 18 s each on 4 vCPUs (AMD EPYC), summing to 96 s.", "Together these used 31 vCPU-hours."]}}